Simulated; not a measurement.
{"formula": "HgZn3S4", "space_group": "Pmn2_1", "property": "lattice thermal conductivity", "of": {"temperature_K": 300}, "method": {"name": "the phonons' Boltzmann equation with three-phonon, four-phonon and isotope scattering, and wave-like tunnelling between branches, on forces from r²SCAN", "program": "The DFT code, phono3py 4.13 and FourPhonon 1.3, with our own scripts for the force constants", "known_error": "In our test of r²SCAN near 300 K on 44 crystals that are bonded in three dimensions, it lay typically 13% above single crystals' measured values and 50% above polycrystals', and one in ten was off by a factor of 2."}, "notes": ["Hg and Zn are ordered here on sites with like surroundings, over which a real sample may mix them at random. The conductivity is the ordered model's. Scattering by disorder is left out, so the disordered alloy's may be several times lower, above all where it mixes unlike masses.", "The conductivity is a mean over directions, for the perfect lattice as it is at 0 K, whether or not that survives to this temperature.", "The force constants were fitted to the forces in 86 randomly displaced supercells, with Born charges found by perturbation theory with r²SCAN.", "The strongest bonds set the cubic forces' share, which says little of a loosely held atom.", "The carriers' medians are weighted by the heat that each mode carries, and that of the free path needn't be the product of the other two. These medians follow whichever modes still carry the heat, so more scattering can raise them.", "Branches are counted from the lowest at each wavevector.", "The phonons' mesh has 441 wavevectors, and a listed mode's share of the heat is that of all its equivalent wavevectors together. The modes nearest Γ also stand for the longer waves that the mesh misses, so their shares, and those of the lowest frequencies, depend on the mesh. The four-phonon rates are sampled at random, so the lifetime and share of a mode that is scattered mostly that way can be far off.", "Tunnelling between branches is in the conductivity, and is left out of the shares of the heat and of the medians.", "The grains' walls are taken to scatter every phonon. The values by axis within one grain have the bulk crystal's tunnelling.", "An element's sites are numbered in the order in which the structure lists them.", "Wavevectors q are in the reciprocal axes of the conventional cell.", "The values leave out spin–orbit coupling.", "The remaining notes are on the crystal's structure and ground state.", "The gap in r²SCAN is typically 20 to 30% too narrow, by our tests."], "values": {"conductivity_W_per_m_K": 4.2, "conductivity_by_axis_W_per_m_K": {"a": 4.6, "b": 3.7, "c": 4.4}, "isotopically_pure_conductivity_W_per_m_K": 4.3, "conductivity_in_100_nm_grains_W_per_m_K": 2.1, "conductivity_by_axis_within_one_100_nm_grain_W_per_m_K": {"a": 2.3, "b": 1.7, "c": 2.3}, "frequency_below_which_heat_is_carried_in_100_nm_grains_cm-1": {"50%": 74, "90%": 136}, "percent_of_heat_by_the_lowest_three_branches_in_100_nm_grains": 36, "lattice_thermal_diffusivity_mm2_per_s": 2.3, "isochoric_heat_capacity_MJ_per_m3_K": 1.8, "heat_carriers": {"median_free_path_nm": 160, "median_speed_km_per_s": 2.0, "median_lifetime_ps": 51, "percent_of_heat_capacity_that_carries_half_the_heat": 0.27}, "frequency_below_which_heat_is_carried_cm-1": {"50%": 27, "90%": 120}, "percent_of_heat_by_frequency_cm-1": {"0 to 20": 33, "20 to 40": 34, "40 to 60": 1, "60 to 80": 8, "80 to 100": 7, "100 to 120": 7, "120 to 140": 6, "over 140": 4}, "percent_of_heat_by_branch": {"1": 29, "2": 29, "3": 9, "4": 1, "5": 0, "6": 0, "7 to 48": 32}, "modes_that_carry_the_most_heat": [{"branch": 2, "at": "q = (1/7, 0, 0)", "equivalent_wavevectors": 2, "frequency_cm-1": 14, "speed_km_per_s": 2.2, "lifetime_ps": 450, "percent_of_heat": 5.4}, {"branch": 1, "at": "q = (1/7, 0, 0)", "equivalent_wavevectors": 2, "frequency_cm-1": 13, "speed_km_per_s": 2.0, "lifetime_ps": 440, "percent_of_heat": 4.5}, {"branch": 2, "at": "q = (0, 1/7, 0)", "equivalent_wavevectors": 2, "frequency_cm-1": 16, "speed_km_per_s": 2.1, "lifetime_ps": 340, "percent_of_heat": 4.3}, {"branch": 1, "at": "q = (1/7, 0, 1/9)", "equivalent_wavevectors": 4, "frequency_cm-1": 18, "speed_km_per_s": 2.0, "lifetime_ps": 220, "percent_of_heat": 3.9}, {"branch": 1, "at": "q = (0, 1/7, 0)", "equivalent_wavevectors": 2, "frequency_cm-1": 15, "speed_km_per_s": 2.0, "lifetime_ps": 280, "percent_of_heat": 3.2}, {"branch": 2, "at": "q = (0, 0, 1/9)", "equivalent_wavevectors": 2, "frequency_cm-1": 12, "speed_km_per_s": 2.0, "lifetime_ps": 370, "percent_of_heat": 3.2}, {"branch": 1, "at": "q = (1/7, 1/7, 0)", "equivalent_wavevectors": 4, "frequency_cm-1": 20, "speed_km_per_s": 2.0, "lifetime_ps": 170, "percent_of_heat": 2.9}, {"branch": 1, "at": "q = (0, 1/7, 1/9)", "equivalent_wavevectors": 4, "frequency_cm-1": 19, "speed_km_per_s": 1.9, "lifetime_ps": 170, "percent_of_heat": 2.9}], "heat_capacity_weighted_anharmonic_linewidth_percent_of_frequency": 1.7, "cubic_forces_at_classical_thermal_displacements_percent_of_harmonic": 22, "four_phonon_percent_of_heat_carrying_phonons_scattering": 20, "tunnelling_percent_of_conductivity": 3}, "structure": {"cell": {"a": 7.788, "b": 6.739, "c": 6.4}, "sites": [["Hg", "2a", 0, 0.1646, 0], ["Zn", "2a", 0, 0.8254, 0.495], ["Zn", "4b", 0.2494, 0.3358, 0.4933], ["S", "2a", 0, 0.1605, 0.3981], ["S", "2a", 0, 0.8086, 0.86], ["S", "4b", 0.2352, 0.657, 0.3584]], "relaxed_in": "r²SCAN", "starting_structure": "a calculated one from the Alexandria database"}, "ground_state": {"method": "r²SCAN", "program": "dft", "energy_above_hull_meV_per_atom": 16, "magnetic_order": "none"}, "notes_on_the_results": {"notes": ["The conductivity would be 31% higher without four-phonon scattering, and unchanged in the relaxation-time approximation.", "Our own correction for the longest sound waves, which phono3py's mesh samples poorly, gives 19% of the conductivity.", "Tunnelling isn't calculated again for the mean values without four-phonon scattering, with one isotope of each element and in grains, but is held at 0.14 W/(m K).", "By the fitted force constants, the lowest optical mode at Γ is 38 cm⁻¹, moving the atoms mostly along a, with 83% of its kinetic energy on Hg; and the lowest mode of the waves that double the cell, at q = (0, 1/2, 0), is 34 cm⁻¹, moving the atoms mostly along a, with 74% of its kinetic energy on Hg, 14% on Zn (10% on Zn2) and 12% on S. Under 40 cm⁻¹ the fit can be off by tens of cm⁻¹, and can hide a weak instability.", "A separate calculation of its harmonic spectrum, by frozen waves, found no imaginary mode at its own wavevectors."]}, "run_times": {"this_property": ["Drawing of randomly displaced supercells: 1 s on 4 vCPUs (Intel Xeon).", "r²SCAN single point, 90 runs: from 10 s (64 atoms, 4 k-points) to 41 s (80 atoms, 9 k-points) on 16 vCPUs (AMD EPYC), summing to 29 min.", "r²SCAN DFPT permittivity and Born charges with their ground state (16 atoms, 48 k-points, further k-points of its own for the field's response): 68 s on 16 vCPUs (AMD EPYC).", "phono3py and FourPhonon, phonon Boltzmann transport with three-phonon scattering and randomly sampled four-phonon processes, after a fit of force constants to given forces (16 atoms, 441 three-phonon q-points): 4.3 min on 16 vCPUs (AMD EPYC).", "Together these used 9.1 vCPU-hours."]}}